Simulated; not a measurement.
{"formula": "Dy3InS6", "space_group": "Pnnm", "property": "relaxed structure and formation energy", "method": {"name": "r²SCAN", "program": "our DFT code", "known_error": "On compounds of trivalent lanthanides with 4f in the core in our tests, it missed measured volumes by 1.5% and five formation enthalpies by 0.1 eV per atom on average. Its competing phases and elements may have used any of our builds. Put on one zero, their energies agreed within 0.13 meV per atom in nine of ten, but about one magnetic run in fifty ended in another state."}, "notes": ["The hull is built from a list of measured and predicted phases of these elements, in the same method. Most of those were relaxed by a learned potential and then loosely by DFT, which in a few left the potential's cell as it was.", "A label such as Dy1 counts that element's sites, in the structure's order.", "Dy is calculated as trivalent, with its 4f electrons held in the core, so their moment and levels are left out. Its PAW file is pslibrary's, regenerated with an added f projector that was set by agreement with VASP.", "Holding 4f in the core leaves false steps in formation energy from one lanthanide to the next. The energy above the hull mostly cancels these steps. A frozen 4f shell overstates the lanthanides' contraction. In our r²SCAN tests against measured cells, insulators' volumes were typically 2% too large with Pr or Nd and 1 to 2% too small with Dy to Tm, against 0.5% too large with Y, La or Lu.", "The gap in r²SCAN is typically 20 to 30% too narrow, by our tests."], "values": {"formation_energy_eV_per_atom": -1.996, "energy_above_hull_meV_per_atom": 5, "band_gap_eV": 1.33, "gap_is_direct": true, "least_direct_gap_eV": 1.33, "density_g_per_cm3": 6.21, "volume_Å3_per_atom": 21.26, "magnetic_order_without_4f_moments": "none", "dimensions_of_bonding": 3, "is_polar": false, "nearest_neighbours_Å": {"In–S": 2.45, "Dy–S": 2.72}, "neighbours": {"Dy1": "8 S at 2.75 to 3.11 Å", "Dy2": "7 S at 2.72 to 2.90 Å", "Dy3": "8 S at 2.78 to 2.91 Å", "In1": "6 S (2 at 2.45 and 4 at 2.72 Å)", "In2": "6 S (4 at 2.59 and 2 at 2.61 Å) [InS₆ octahedron, angles 85 to 95°]", "S1 and S3": "5 Dy at 2.73 to 3.03 Å", "S2": "1 In at 2.45 Å and 3 Dy (1 at 2.72 and 2 at 2.78 Å)", "S4": "1 In at 2.61 Å and 4 Dy (2 at 2.82 and 2 at 2.95 Å)", "S5 and S6": "2 In at 2.59 to 2.72 Å and 3 Dy at 2.82 to 3.11 Å"}, "shortest_distances_of_other_pairs_Å": {"Dy–Dy": 3.75, "Dy–In": 3.79, "In–In": 3.84}, "lowest_mixture_of_other_formulas": [{"formula": "Dy2S3", "space_group": "Ia-3", "share_of_atoms": 0.75, "formation_energy_eV_per_atom": -2.412, "structure_is_by_analogy": true}, {"formula": "In2S3", "space_group": "I4_1/amd", "share_of_atoms": 0.25, "formation_energy_eV_per_atom": -0.767, "structure_is_from": "the Materials Project"}], "energy_above_that_mixture_meV_per_atom": 5}, "structure": {"cell": {"a": 13.472, "b": 16.448, "c": 3.837}, "sites": [["Dy", "4g", 0.249, 0.107, 0], ["Dy", "4g", 0.3105, 0.854, 0], ["Dy", "4g", 0.4609, 0.2757, 0], ["In", "2a", 0, 0, 0], ["In", "2c", 0, 0.5, 0], ["S", "4g", 0.1125, 0.2538, 0], ["S", "4g", 0.1117, 0.8823, 0], ["S", "4g", 0.1821, 0.713, 0], ["S", "4g", 0.1922, 0.4794, 0], ["S", "4g", 0.4038, 0.5865, 0], ["S", "4g", 0.48, 0.1049, 0]], "relaxed_in": "r²SCAN", "before_relaxation": {"source": "a calculated one from the Materials Project", "space_group": "P2_12_12", "cell": {"a": 13.428, "b": 16.643, "c": 3.856}, "sites": [["Dy", "4c", 0.0366, 0.2233, 0.2459], ["Dy", "4c", 0.191, 0.6435, 0.2473], ["Dy", "4c", 0.2464, 0.3898, 0.2367], ["In", "2a", 0, 0, 0.892], ["In", "2b", 0, 0.5, 0.7454], ["S", "4c", 0.0208, 0.3941, 0.2459], ["S", "4c", 0.1034, 0.9066, 0.2687], ["S", "4c", 0.1081, 0.1156, 0.7476], ["S", "4c", 0.1147, 0.7437, 0.7486], ["S", "4c", 0.1789, 0.2831, 0.7411], ["S", "4c", 0.1933, 0.5194, 0.746]]}}, "notes_on_the_results": {"notes": ["DFT reaches this structure both by itself and after a learned potential has taken the relaxation's first steps. No distortion of lower symmetry was looked for, except any that an order of spins or orbitals brings, so the crystal may be unstable against one.", "The crystal's relaxation began in space group P2_12_12 with 40 atoms in the primitive cell, and ended within 0.03 Å of the higher symmetry of space group Pnnm.", "Through its 8 S, Dy1 shares faces with 3 Dy, edges with 5 Dy and 3 In, and corners with 5 Dy and 2 In. Through its 7 S, Dy2 shares a face with 1 Dy, edges with 7 Dy and 2 In, and corners with 5 Dy and 1 In. Through its 8 S, Dy3 shares faces with 4 Dy, edges with 4 Dy and 2 In, and corners with 4 Dy and 2 In. Through its 6 S, In1 shares edges with 6 Dy and 2 In, and corners with 6 Dy. Through its 6 S, In2 shares edges with 8 Dy and 2 In, and corners with 4 Dy.", "The formation energy is relative to hcp Dy (taken without spin, though weak 5d moments would lower that metal by about 20 meV per atom in r²SCAN with 4f frozen), tetragonal In and orthorhombic S₈.", "Another structure of this formula, one built by analogy with a form of Dy₃GaS₆, in space group Cmc2_1, lies 5 meV per atom above the crystal, which counts as a tie, and its volume is about 10% larger.", "The relaxed crystal is itself among the listed phases, one built by analogy with a form of Gd₃InS₆.", "No moments survive from a start with parallel spins.", "The band gap is direct, at Γ."]}, "run_times": {"relaxation_and_ground_state": ["The learned potential PET-OMat, first guess at the structure, which DFT may not use (40 atoms): 22 s on 4 vCPUs (AMD EPYC).", "Our DFT code, r²SCAN single point, 2 runs (40 atoms, 12 k-points, spin-polarised): 21 to 22 s each on 16 vCPUs (AMD EPYC).", "Our DFT code, r²SCAN relaxation, 4 runs (40 atoms): from 26 s (8 k-points, 7 steps) to 33 s (60 k-points, 2 steps) on 16 vCPUs (AMD EPYC), summing to 2.0 min.", "Our DFT code, r²SCAN single point with band energies, 2 runs (40 atoms, 12 k-points): 19 s (bands at 5 k-points) and 38 s (bands at 34 k-points) on 16 vCPUs (AMD EPYC).", "Together these used 60 vCPU-minutes."]}}